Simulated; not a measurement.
{"formula": "AgZnAsO4", "space_group": "I-4", "property": "point defect", "of": {"defect": "Sr on Ag's site"}, "method": {"name": "r²SCAN supercell at one k-point, searched from several starting structures in PBEsol, corrected for its size, and set against HSE06's band edges", "program": "VASP 6.6.1, with our DFT code for the band edges and the permittivity, and pydefect 0.10.1 for the correction"}, "notes": ["Charges from +1 to −1 were calculated, in a supercell of 56 atoms whose images lie 10.1 Å apart. There, at one mean-value k-point, away from Γ, VASP relaxed seven defect structures with PBEsol, and then, with r²SCAN, the best at each charge that the defect held. A relaxation stops, often at its first step in the second functional, once it is predicted to gain under 4 meV more in the first or 8 meV in the second, and that gain is counted. One that runs out of steps may have up to 50 meV left. The size correction (after Kumagai and Oba) uses a static permittivity of 7.1 to 8.9 by axis.", "The remaining notes are on the crystal's structure and ground state.", "r²SCAN puts Cu's and Ag's filled d levels too high, so such a compound's gap is typically 0.8 to 1.5 eV too narrow, and can close."], "caution": "Some of these results are doubtful; see the notes after them.", "structure": {"cell": {"a": 5.048, "c": 8.002}, "sites": [["Ag", "2a", 0, 0, 0], ["Zn", "2c", 0, 0.5, 0.25], ["As", "2b", 0, 0, 0.5], ["O", "8g", 0.1661, 0.2216, 0.3805]], "relaxed_in": "r²SCAN", "starting_structure": "a calculated one from the Alexandria database"}, "values": {"stable_charges": null, "transition_levels": null, "formation_energy_with_fermi_level_at_valence_band_top_eV": null, "formation_energy_with_fermi_level_in_mid_gap_eV": null}, "ground_state": {"method": "r²SCAN", "program": "our DFT code", "energy_above_hull_meV_per_atom": 19, "magnetic_order": "none"}, "notes_on_the_results": {"notes": ["The band edges are HSE06's, by our DFT code, 2.8 eV apart. Aligned by the mean electrostatic potential, HSE06's valence-band top lies 0.89 eV below r²SCAN's, and its conduction-band bottom 0.46 eV above r²SCAN's, whose gap is 1.44 eV with the supercell's settings. Unless it is said below, a deep level stays put while those edges move, so its depth changes by that edge's shift.", "The defect's levels aren't settled, since at a charge of +1 and −1 the whole cell rearranged. Started from the same rearrangement, the perfect supercell gains nothing that matters in PBEsol, so the rearrangement is the defect's own, and reaches too far for this cell.", "These further numbers aren't settled. A state at a charge of +1 isn't counted, since the whole cell rearranged. r²SCAN has only that state, and so no level. The formation energy in mid-gap is then 0.60 eV, under the conditions of growth that favour the defect most."], "on_the_method": {"known_error": "Twenty donors' levels were 0.15 eV from measured ones on average, but the seven deeper than 0.1 eV were 0.4 off and the worst 1.4; formation energies were 0.5 eV off for Schottky and Frenkel pairs, nearly all in halides, and a like calculation of neutral oxygen vacancies was 0.8 eV off."}}, "run_times": {"this_property": ["Our DFT code, r²SCAN single point (7 atoms, 5×5×5 k-mesh): 6 s on 4 vCPUs (Intel Xeon).", "Our DFT code, HSE06 single point with band energies (7 atoms, 6×6×6 k-mesh, bands at 1 k-point): 33 s on 16 vCPUs (Intel Xeon).", "Our DFT code, r²SCAN single point with band energies (7 atoms, 6×6×6 k-mesh, bands at 4 k-points): 8 s on 4 vCPUs (Intel Xeon).", "Our DFT code, r²SCAN DFPT Γ-point phonons, permittivity and Born charges with their ground state (7 atoms, 144 k-points, further k-points of its own for the field's response): 30 s on 16 vCPUs (AMD EPYC).", "pydefect, finite-size charge corrections, 8 runs: 3 s each on 4 vCPUs (AMD EPYC), summing to 24 s.", "Its runs, timed or not, include those on the perfect crystal, and any on an element, but not those behind its hull of competing phases."]}}